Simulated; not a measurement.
{"formula": "AlSiSe3", "space_group": "P-31m", "property": "phonon spectrum", "method": {"name": "harmonic phonons by finite displacements in r²SCAN+rVV10", "program": "The DFT code for the forces and phonopy 4.13 for the interpolation, with our own scripts for the force constants and sums", "known_error": "In our tests of r²SCAN on insulators without moments, the highest optical frequency at Γ, without any longitudinal shift, was typically 1.3% from the measured one (91 crystals) and the entropy at 298 K 1.2% (62), with nine in ten within about 6 and 4%, but one soft polar mode was 30% too low."}, "notes": ["The force constants are from frozen waves at 4 distinct wavevectors, on a superlattice that is at least 12 Å across.", "The LO–TO splitting is from Born charges and ε∞ found by perturbation theory with r²SCAN.", "The sums over the modes are given whether or not the crystal survives to each temperature, and leave out anharmonicity and thermal expansion.", "An instability between the calculated wavevectors could be missed, as could a weak one to a uniform strain.", "The Debye temperature is that of a Debye spectrum with the same mean frequency, and can lie far from the usual one, which rests on the sound waves.", "The dispersion's lines are in the reciprocal axes of the conventional cell, and run from Γ up to the wave that doubles the primitive cell. A point with * is interpolated, which is least sure for the lowest branches, and can make a real mode imaginary. At ζ = 0 the longitudinal modes have their shift for that direction.", "The remaining notes are on the crystal's structure and ground state.", "The gap in r²SCAN+rVV10 is typically 20 to 30% too narrow, by our tests."], "caution": "Some of these results are doubtful; see the notes after them.", "structure": {"cell": {"a": 6.278, "c": 6.681}, "sites": [["Al", "2c", "1/3", "2/3", 0], ["Si", "2e", 0, 0, 0.1672], ["Se", "6k", 0.3541, 0, 0.2447]], "relaxed_in": "r²SCAN+rVV10", "starting_structure": "a calculated one, made by putting other elements into a structure from the Materials Project or the Crystallography Open Database and relaxing it with the learned potential PET-OMat"}, "values": {"has_imaginary_modes": false, "highest_frequency_cm-1": 577, "optical_frequencies_at_gamma_cm-1": [94, 94, 103, 120, 120, 131, 137, 137, 155, 160, 160, 164, 172, 172, 219, 226, 233, 233, 256, 256, 256, 363, 423, 423, 428, 428, 575], "frequencies_at_zone_boundary_cm-1": {"A": [19, 19, 45, 92, 92, 106, 120, 120, 134, 134, 137, 153, 158, 158, 160, 171, 171, 217, 227, 236, 236, 259, 260, 260, 380, 424, 424, 428, 428, 573], "M": [64, 65, 96, 98, 107, 113, 119, 122, 131, 134, 137, 140, 148, 152, 152, 153, 168, 218, 220, 239, 245, 260, 268, 297, 304, 426, 431, 454, 456, 576], "L": [67, 69, 98, 100, 106, 109, 116, 118, 133, 134, 135, 142, 145, 151, 155, 158, 170, 219, 220, 234, 247, 262, 266, 285, 310, 430, 431, 448, 454, 576]}, "dispersion_cm-1": {"(ζ, 0, 0)": {"ζ = 0": [0, 0, 0, 94, 94, 103, 120, 121, 131, 137, 137, 155, 160, 160, 164, 172, 172, 219, 226, 233, 256, 256, 256, 288, 363, 423, 423, 428, 448, 575], "ζ = 1/4*": [23, 56, 79, 95, 108, 108, 121, 125, 130, 132, 139, 140, 146, 150, 156, 161, 173, 219, 225, 239, 246, 252, 279, 295, 328, 426, 427, 443, 452, 575], "ζ = 1/2": [64, 65, 96, 98, 107, 113, 119, 122, 131, 134, 137, 140, 148, 152, 152, 153, 168, 218, 220, 239, 245, 260, 268, 297, 304, 426, 431, 454, 456, 576]}, "(ζ, ζ, 0)": {"ζ = 0": [0, 0, 0, 94, 94, 103, 120, 121, 131, 137, 137, 155, 160, 160, 164, 172, 172, 219, 226, 233, 256, 256, 256, 288, 363, 423, 423, 428, 448, 575], "ζ = 1/3*": [73, 73, 89, 97, 97, 100, 118, 118, 131, 138, 138, 144, 156, 156, 163, 163, 167, 212, 215, 236, 236, 264, 269, 269, 330, 427, 427, 457, 457, 576], "ζ = 1/2": [64, 65, 96, 98, 107, 113, 119, 122, 131, 134, 137, 140, 148, 152, 152, 153, 168, 218, 220, 239, 245, 260, 268, 297, 304, 426, 431, 454, 456, 576]}, "(0, 0, ζ)": {"ζ = 0": [0, 0, 0, 94, 94, 103, 120, 120, 131, 137, 137, 155, 160, 160, 164, 172, 172, 219, 226, 233, 233, 256, 256, 257, 379, 423, 423, 428, 428, 575], "ζ = 1/4*": [13, 13, 31, 93, 93, 105, 120, 120, 134, 136, 136, 154, 159, 159, 163, 172, 172, 218, 227, 234, 234, 258, 258, 258, 379, 423, 423, 428, 428, 574], "ζ = 1/2": [19, 19, 45, 92, 92, 106, 120, 120, 134, 134, 137, 153, 158, 158, 160, 171, 171, 217, 227, 236, 236, 259, 260, 260, 380, 424, 424, 428, 428, 573]}}, "density_of_states": {"bin_width_cm-1": 40, "percent_of_modes": [1, 6, 17, 27, 5, 10, 11, 4, 2, 0, 8, 6, 0, 0, 3]}, "mean_frequency_cm-1": 215, "mean_frequency_by_element_cm-1": {"Al": 243, "Si": 381, "Se": 151}, "debye_temperature_of_the_mean_frequency_K": 413, "widest_gap_cm-1": 116, "branch_groups": [{"branches": 17, "range_cm-1": [0, 174], "kinetic_energy_percent": {"Se": 88}}, {"branches": 8, "range_cm-1": [212, 380], "kinetic_energy_percent": {"Al": 62, "Se": 31}}, {"branches": 4, "range_cm-1": [423, 457], "kinetic_energy_percent": {"Si": 79, "Se": 16}}, {"branches": 1, "range_cm-1": [573, 577], "kinetic_energy_percent": {"Si": 99}}], "zero_point_energy_meV_per_atom": 40.1, "vibrational_free_energy_meV_per_atom": {"50 K": 40, "100 K": 36, "200 K": 20, "298 K": -6, "600 K": -128, "1000 K": -348}, "vibrational_entropy_J_per_K_mol_atoms": {"50 K": 2.9, "100 K": 9.6, "200 K": 21.4, "298 K": 29.9, "600 K": 46.3, "1000 K": 58.8}, "isochoric_heat_capacity_J_per_K_mol_atoms": {"50 K": 6.1, "100 K": 13.6, "200 K": 20.0, "298 K": 22.3, "600 K": 24.2, "1000 K": 24.7}, "isochoric_specific_heat_at_298_K_J_per_g_K": 0.382, "mean_on_site_force_constant_N_per_m": {"Al": 102, "Si": 278, "Se": 134}, "rms_displacement_along_one_axis_at_298_K_Å": {"Al": 0.109, "Si": 0.097, "Se": 0.1}, "rms_displacement_along_one_axis_at_0_K_Å": {"Al": 0.056, "Si": 0.048, "Se": 0.042}, "rms_displacement_by_axis_at_298_K_Å": {"Al": {"c": 0.136, "perpendicular to c": 0.093}, "Si": {"c": 0.12, "perpendicular to c": 0.083}, "Se": {"c": 0.122, "perpendicular to c": 0.088}}}, "ground_state": {"method": "r²SCAN+rVV10", "program": "dft", "energy_above_hull_meV_per_atom": 1, "magnetic_order": "none"}, "notes_on_the_results": {"notes": ["The optical frequencies at Γ are without the shift of the longitudinal modes, which takes none above the highest.", "The zone's boundary is listed only where a wave doubles the cell. The softest mode there has 81% of its kinetic energy on Se, and moves the atoms mostly perpendicular to c.", "The displacements are rough, since they rest on long waves that slide layers, chains or molecules past one another."]}, "run_times": {"this_property": ["r²SCAN+rVV10 single point (10 atoms, 192 k-points): 23 s on 4 vCPUs (AMD EPYC).", "r²SCAN+rVV10 single point, 30 runs: from 12 s (10 atoms, 192 k-points) to 32 s (20 atoms, 96 k-points) on 16 vCPUs (AMD EPYC), summing to 12 min.", "r²SCAN DFPT permittivity and Born charges with their ground state (10 atoms, 81 k-points, 375-point k-mesh for the density and further k-points of its own for the field's response): 67 s on 4 vCPUs (AMD EPYC 9R45).", "phonopy, phonon spectrum and thermal properties from given force constants (10 atoms): 3 s on 4 vCPUs (AMD EPYC).", "phonopy, phonon density of states from given force constants (10 atoms): 2 s on 4 vCPUs (AMD EPYC).", "phonopy, phonon dispersion from given force constants (10 atoms): 1 s on 4 vCPUs (AMD EPYC).", "Together these used 3.3 vCPU-hours."]}}